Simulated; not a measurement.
{"formula": "LuCuB5O10", "space_group": "Ibam", "property": "orbital make-up of the electronic states", "method": {"name": "r²SCAN+U (U = 3 eV on Cu), with Löwdin's projections of the states", "program": "our DFT code", "known_error": "In our tests on eleven compounds of Cr to Ni, VASP's U, which acts on other orbitals than our DFT code's, gave the d states 1 to 9 points more of the valence edge, in one made the lowest empty state another band's, and moved the d states' centre up by up to 0.4 eV and the anion's p down by up to 0.6 in the five where those were compared, while another choice of orbitals often changes a share by 10 to 60% of itself."}, "notes": ["Our DFT code projects the states on free atoms' orbitals, made orthogonal by Löwdin's method, and our own script averages over energy, so counts and shares are approximate.", "A shell's centre is the mean energy of the middle 80% of its filled states, over all its element's atoms, and its marks are the means around their 10% and 90% points. Its count includes its share of the bonds, so a formally empty shell has one too.", "What a shell has below the lowest energy that is counted, as in the 2s bands of N, O and F, is left out, so its count can be short.", "Energies are from the valence-band top, and states are counted down to −12 eV. A shell may have gaps between its marks, so its centre is a mean and needn't be a level. Weight in a distant band can pull a mark far out, and the centre too.", "The U lowers the filled states of the shell that it acts on and raises the empty ones, so these figures depend on its size.", "The shares of the highest filled and the lowest empty state are means over any states that are degenerate with them. Those within 0.3 eV can differ, since a flatter band nearby can outweigh that state.", "The rest of the states lies in shells that aren't named, such as most elements' outer s, or in no orbital, as between the atoms. Most metals' empty p shells aren't projected on, so their neighbours' counts and shares take in part of that weight.", "The d shell of Lu is wide enough to take in part of the neighbours' states, so its weight in the filled states can be too high.", "r²SCAN puts Lu's filled 4f levels too high, so their centre is too shallow.", "These states are calculated without spin–orbit coupling, which would split Lu 4f.", "The remaining notes are on the crystal's structure and ground state.", "In our tests on ten oxides and oxychlorides of divalent Cu, the gap in r²SCAN with a U missed measured ones by 0.4 eV on average, and was from 1.0 too narrow to 0.4 too wide.", "r²SCAN+U can choose the wrong magnetic order, or give one to a crystal that really has none."], "caution": "The crystal's structure or ground state is in some doubt; see the notes after the results.", "structure": {"cell": {"a": 6.167, "b": 8.48, "c": 12.6}, "sites": [["Lu", "4a", 0, 0, 0.25], ["Cu", "4c", 0, 0, 0], ["B", "4b", 0.5, 0, 0.25], ["B", "16k", 0.1181, 0.3078, 0.0993], ["O", "8j", 0.1499, 0.3745, 0], ["O", "16k", 0.0643, 0.1555, 0.1121], ["O", "16k", 0.1512, 0.4054, 0.1862]], "relaxed_in": "r²SCAN+U (U = 3 eV on Cu)", "starting_structure": "a measured one from the Crystallography Open Database"}, "values": {"filled_shells": {"Lu 5d": {"electrons_per_atom": 1.1, "centre_eV": -3.78, "lower_mark_eV": -6.7, "upper_mark_eV": -1.5}, "Lu 4f": {"electrons_per_atom": 14.0, "centre_eV": -2.02, "lower_mark_eV": -2.4, "upper_mark_eV": -1.6}, "Cu 3d": {"electrons_per_atom": 9.2, "centre_eV": -3.0, "lower_mark_eV": -5.3, "upper_mark_eV": -1.0}, "B 2p": {"electrons_per_atom": 1.1, "centre_eV": -5.57, "lower_mark_eV": -8.3, "upper_mark_eV": -2.6}, "O 2p": {"electrons_per_atom": 4.9, "centre_eV": -3.57, "lower_mark_eV": -7.6, "upper_mark_eV": -1.0}}, "shares_within_0.3_eV_of_the_valence_band_top_percent": {"O 2p": 75, "Cu 3d": 19, "B 2p": 1, "Lu 4f": 1, "Lu 5d": 1, "the rest": 3}, "shares_within_0.3_eV_of_the_conduction_band_bottom_percent": {"Cu 3d": 69, "O 2p": 25, "B 2p": 1, "the rest": 5}, "shares_of_the_highest_filled_state_percent": {"O 2p": 81, "Cu 3d": 16, "the rest": 2}, "shares_of_the_lowest_empty_state_percent": {"Cu 3d": 70, "O 2p": 24, "B 2p": 1, "the rest": 5}, "other_spins_edge_below_the_valence_band_top_eV": 0.11, "other_spins_edge_above_the_conduction_band_bottom_eV": 2.98, "top_and_bottom_have_opposite_spins": true}, "ground_state": {"method": "r²SCAN+U", "program": "our DFT code", "energy_above_hull_meV_per_atom": 20, "magnetic_order": "ferromagnetic", "kind_of_order_is_decided_in_this_method": false}, "notes_on_the_results": {"notes": ["The remaining notes are on the crystal's structure and ground state.", "The crystal's relaxation began in space group Iba2 with 34 atoms in the primitive cell, and ended within 0.03 Å of the higher symmetry of space group Ibam.", "The magnetic order is undecided, since the lowest states are too close to rank with confidence.", "The gap depends on the order: in r²SCAN+U and on the same k-points, another state, with opposed spins and no net moment, has a gap that is 0.09 eV wider.", "The electrons with a U may settle in several states, and this is the lowest that a search found in this cell."]}, "run_times": {"this_property": ["Our DFT code, r²SCAN+U single point with density of states (34 atoms, 5×5×5 k-mesh, 11×11×11 k-mesh for the density of states, spin-polarised): 5.5 min on 16 vCPUs (AMD EPYC)."]}}